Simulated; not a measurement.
{"fragment": "cyclo[CH2CH2CH2CH2CH2CH2CH2CH]", "formula": "C8H15", "face": "Ir(211)", "about": "Part of a network of reactions for the thermal atomic layer deposition of Ir on itself. The slab was cut from the crystal at rev-vdW-DF2's lattice (a = 3.859 Å), and is 8.5 Å thick, with its lowest 50% of atoms held. It has (111) terraces three atoms wide, between (100) steps. In rev-vdW-DF2's tests of this slab with Cl, CO and an adatom, a finer k-mesh than the energies' moved an energy of adsorption by up to 0.008 eV (0.4%), a wider cell (where the site was the same) by 0.009 eV (0.5%), and more held layers by 0.02 eV (1.2%), where the percentages are of those energies' mean size.", "method": "Plane-wave PAW DFT. rev-vdW-DF2 made the structures and vibrations, from starts that learned potentials proposed, and r²SCAN+rVV10, optB88-vdW and RPBE are single points on those structures. optB88-vdW is close kin to rev-vdW-DF2, so their agreement shows little, and RPBE has no dispersion, so it binds large fragments too weakly. A star marks what is adsorbed. Each fragment is alone in its cell on a clean face, where a film that grows is crowded and rough. Energies are electronic, with no zero-point energy unless they say so. The slab is Ir72, with its lowest 36 atoms held, in a cell of 1.09 nm² by 27.5 Å, with a dipole correction. Its k-mesh is 2×2 shifted for structures and 3×3 shifted for energies, which are extrapolated from a Gaussian smearing of 0.2 eV. Each energy had a search for lower electronic states. rev-vdW-DF2's also tested for a magnet, and the other methods have spin only where it found one. Free molecules and solids were relaxed in rev-vdW-DF2 too, in cells and meshes of their own, and each method has one cutoff for them and the slab. Atoms count as bonded within 1.22 times the sum of their covalent radii plus 0.1 Å, and hollows of different stacking aren't told apart. Wavenumbers are with the slab held still, so by the reduced mass the stretch of a bond to one of its atoms is too low, by up to about half where that atom is much the lighter.", "search": "The learned potential PET-MAD relaxed 112 starts, which were made by docking it at random sites. It then tried 96 changes to the lowest. Another learned potential relaxed 144 more starts. DFT relaxed 5 of the proposed structures.", "known_errors": ["Against 9 binding energies of H, O and small molecules on Ru, Rh and Ir, derived from measurements, the mean absolute error was 0.33 eV (29% of the mean size) in rev-vdW-DF2, 0.49 (43%) in r²SCAN+rVV10, 0.33 (29%) in optB88-vdW and 0.29 (25%) in RPBE. In rev-vdW-DF2, all of them were too strong. RPBE's error is mostly that of NH₃ and two alkanes, which it binds too weakly or not at all. In rev-vdW-DF2, 7 differences between them of over 0.2 eV (0.61 on average) were 25% off, and 100% had the right sign. So rev-vdW-DF2 missed our pass mark (0.2 eV and 25%, with differences under 50% off and 85% right in sign). Trends between faces are barely tested. No measured case had a halogen, a precursor or a large ligand, or was on Mo or a compound.", "A random 75 early fragments were searched again, about three times as hard and from another seed. In rev-vdW-DF2 that found a state over 0.1 eV lower (3% of a mean formation energy) in 6 of them, by at most 0.8 eV. The larger ones among them had had about 50 to 65 starts on PET-MAD, where later ones have 112."], "first_starts_that_became_something_else_on_PET-MAD": {"cyclo[CH2CH2CH2CH2CH2CH2CHCH]* + H*": 7}, "formation_energy_eV": {"reaction": "8 CH4(g) → cyclo[CH2CH2CH2CH2CH2CH2CH2CH]* + 8.5 H2(g)", "rev-vdW-DF2": 4.58, "r²SCAN+rVV10": 4.97, "optB88-vdW": 4.56, "RPBE": 7.33, "range": "2.77 eV, 52% of their mean size (0.41 eV without RPBE)", "signs": "agree"}, "in_rev-vdW-DF2": {"bonded": "C to 1 Ir; H to 1 Ir", "bonds_to_the_slab_Å": {"C1–Ir(s)": [2.09], "H2–Ir(s)": [1.86]}, "own_bonds_Å": {"C1–H2": 1.21, "C1–C3": 1.55, "C3–C6": 1.55, "C6–C9": 1.53, "C9–H10": 1.15, "C9–C12": 1.53, "C12–C15": 1.53, "C15–C18": 1.54, "C1–C21": 1.54, "C18–C21": 1.53}, "bader_charge_e": -0.04, "bader_charges_e": {"C1": -0.16, "C3": 0.04, "C6": 0.04, "C9": 0.02, "C12": 0.05, "C15": 0.05, "C18": 0.03, "C21": 0.04}, "work_function_eV": {"clean": 5.53, "with_it": 4.57}, "d_band_centre_of_the_bonded_atoms_when_clean_eV": -1.9, "largest_move_of_a_slab_atom_Å": 0.05, "wavenumbers_cm-1": "43 51 69 97 135 156 198 247 257 272 334 350 433 459 531 564 696 743 759 775 796 845 908 919 940 957 1005 1020 1060 1067 1070 1097 1103 1165 1184 1224 1230 1248 1269 1278 1299 1314 1319 1338 1345 1348 1354 1404 1407 1411 1418 1424 1434 1453 1786 2378 2866 2903 2906 2911 2918 2933 2939 2944 2945 2957 2965 2966 2971", "poses_and_their_eV_above_it_on_the_structures_mesh": [["C to 1 Ir; H to 1 Ir", 0.0], ["C to 1 Ir", 0.04], ["C to 1 Ir", 0.06], ["C to 2 Ir; H to 1 Ir (×2); C to 1 Ir", 0.16]], "structure_Å": "C1 0.00 0.00 1.86; H2 -1.02 0.66 1.78; C3 -0.43 -1.03 2.93; H4 -1.49 -1.30 2.74; H5 -0.41 -0.52 3.91; C6 0.34 -2.37 3.03; H7 0.07 -2.83 4.00; H8 -0.07 -3.05 2.25; C9 1.86 -2.40 2.90; H10 2.13 -1.96 1.87; H11 2.17 -3.46 2.86; C12 2.72 -1.67 3.92; H13 2.58 -2.16 4.90; H14 3.77 -1.83 3.64; C15 2.47 -0.16 4.08; H16 3.29 0.24 4.70; H17 1.55 0.01 4.66; C18 2.40 0.64 2.76; H19 2.89 0.09 1.94; H20 2.98 1.57 2.87; C21 0.99 1.08 2.34; H22 1.08 1.83 1.54; H23 0.52 1.60 3.20; Ir(s) 0.45 -0.89 0.03; Ir(s) -1.62 0.84 0.03"}, "run_times": ["a search for a fragment's poses with the learned potential PET-MAD (95 atoms): 743 s on 16 vCPUs (AMD EPYC).", "relaxations with a learned potential, and not DFT (95 atoms): 35 s on one shared H100.", "rev-vdW-DF2 relaxation of a slab, 6 runs (72 to 95 atoms): 37 to 338 s each on 16 vCPUs (AMD EPYC).", "rev-vdW-DF2 single point on a slab, with a search for lower electronic states, 3 runs (72 to 95 atoms): 43 to 546 s each on 16 vCPUs (AMD EPYC).", "r²SCAN+rVV10 single point on a slab, with a search for lower electronic states, 2 runs (72 to 95 atoms): 302 to 899 s each on 16 vCPUs (AMD EPYC, Intel Xeon).", "optB88-vdW single point on a slab, with a search for lower electronic states, 2 runs (72 to 95 atoms): 76 s each on 16 vCPUs (AMD EPYC).", "RPBE single point on a slab, with a search for lower electronic states, 2 runs (72 to 95 atoms): 53 to 70 s each on 16 vCPUs (AMD EPYC, Intel Xeon).", "rev-vdW-DF2 force constants of an adsorbate by finite differences in the DFT code, 4 runs (95 atoms): 699 to 1,515 s each on 16 vCPUs (AMD EPYC, Intel Xeon)."]}